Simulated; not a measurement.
{"formula": "Y2AlSe", "space_group": "Cmcm", "property": "plasma frequency and Fermi velocity", "method": {"name": "r²SCAN", "program": "The DFT code and BoltzTraP2 26.3.1", "known_error": "In our tests on 28 metals, its plasma frequencies missed the measured ones by 13% in the median and were mostly too high, most of all in the magnets Fe and FeSn, at 1.7 and 2.6 times the measured."}, "notes": ["BoltzTraP2 interpolated the bands from 472 irreducible k-points. The sums over the Fermi surface are at 300 K, without spin–orbit coupling. The plasma frequency is Drude's, unscreened. All electrons are taken to have one mean free path λ, which isn't calculated. Correlations that make electrons heavier are left out."], "structure": {"cell": {"a": 4.271, "b": 22.517, "c": 4.099}, "sites": [["Y", "4c", 0, 0.0669, 0.25], ["Y", "4c", 0, 0.3213, 0.25], ["Al", "4c", 0, 0.4619, 0.25], ["Se", "4c", 0, 0.1932, 0.25]], "relaxed_in": "r²SCAN", "starting_structure": "a calculated one from the Alexandria database"}, "values": {"plasma_frequency_eV": 2.97, "rms_fermi_velocity_1e5_m_per_s": 4.43, "resistivity_times_mean_free_path_1e-16_ohm_m2": 25.8, "lowest_plasma_frequency_eV": 2.3, "highest_plasma_frequency_eV": 3.75, "resistivity_times_mean_free_path_along_best_axis_1e-16_ohm_m2": 16.5, "resistivity_times_mean_free_path_along_worst_axis_1e-16_ohm_m2": 41.0}, "ground_state": {"method": "r²SCAN", "program": "dft", "energy_above_hull_meV_per_atom": 0, "magnetic_order": "none"}, "notes_on_the_results": {"notes": ["The plasma frequency is 3.75 eV along c, 2.66 along b and 2.30 along a, with a root mean square of 2.97. On their own k-mesh, these sums have 0.42 states per eV and atom at the Fermi level.", "The resistivity times λ is 16.5 × 10⁻¹⁶ Ω m² along c, 31.9 along b and 41.0 along a, with a harmonic mean of 25.8."]}, "run_times": {"this_property": ["r²SCAN single point with band energies (8 atoms, 270 k-points, bands at 90 k-points): 23 s on 4 vCPUs (AMD EPYC).", "r²SCAN single point with band energies, 4 runs (8 atoms, 270 k-points): from 10 s (bands at 192 k-points) to 16 s (bands at 320 k-points) on 16 vCPUs (AMD EPYC), summing to 54 s.", "BoltzTraP2, band interpolation and Boltzmann transport, 3 runs (8 atoms, 6 bands): from 3 s (90 irreducible k-points) to 4 s (472 irreducible k-points) on 4 vCPUs, summing to 10 s.", "Together these used 17 vCPU-minutes."]}}